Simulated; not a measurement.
{"formula": "Ca5Ge2P6", "space_group": "Pbam", "property": "refractive index and optical absorption", "method": {"name": "r²SCAN by independent particles, moved to HSE06's gap, without excitons, local fields, phonons or spin–orbit coupling", "program": "dft", "known_error": "In our tests on 54 crystals with direct gaps over 1.2 eV, it missed the refractive index measured below the gap by 3% on average, while Abbe numbers were about a quarter too high, and absorption near the edge was often only half the measured."}, "notes": ["Coordinates of k are in the reciprocal axes of the conventional cell."], "caution": "Some of these results are doubtful; see the notes after them.", "structure": {"cell": {"a": 10.996, "b": 13.564, "c": 3.9}, "sites": [["Ca", "2a", 0, 0, 0], ["Ca", "4g", 0.071, 0.2481, 0], ["Ca", "4g", 0.161, 0.5073, 0], ["Ge", "4h", 0.1786, 0.7174, 0.5], ["P", "4g", 0.1822, 0.8263, 0], ["P", "4h", 0.0123, 0.6135, 0.5], ["P", "4h", 0.1587, 0.1009, 0.5]], "relaxed_in": "r²SCAN", "starting_structure": "a calculated one from the Alexandria database"}, "values": {"refractive_index_at_long_wavelengths": 3.2, "electronic_permittivity": 10.3, "refractive_index_at_589_nm": 3.52, "refractive_index_at_589_nm_by_polarisation": {"along a": 3.56, "along b": 3.61, "along c": 3.38}, "birefringence_at_long_wavelengths": 0.373, "birefringence_at_589_nm": 0.227, "abbe_number": null, "onset_of_direct_absorption_at_1_per_μm_eV": 0.83, "onset_above_band_gap_eV": 0.37, "onset_of_direct_absorption_at_10_per_μm_eV": 2.18, "direct_absorption_at_589_nm_per_μm": 8.6, "efficiency_of_an_ideal_solar_cell_0.5_μm_thick_by_direct_absorption_percent": 10.5}, "ground_state": {"method": "r²SCAN", "program": "dft", "energy_above_hull_meV_per_atom": 49, "magnetic_order": "none"}, "notes_on_the_results": {"notes": ["Every transition is moved up by 0.35 eV, which makes the least direct gap 0.59 eV, as in HSE06. The band gap in HSE06 is 0.46 eV, and without phonons nothing is absorbed between the two.", "The transition across r²SCAN's least direct gap, at a point near k = (0.11, 0, 0), is weak: its Kane energy 2|p|²/m is 0.08 eV, as a mean over polarisations (0.00 along a, 0.00 along b and 0.25 along c). The first transition at that point whose mean Kane energy is 1 eV or more lies 0.27 eV higher.", "Some polarisation reaches 1 per μm at 0.60 eV, and at 1.35 eV all of them do, a spread of 0.75 eV. By axis, it is first reached at 1.35 eV along a, 0.81 eV along b and 0.60 eV along c.", "Up to 8 eV, the mean ε₂, smoothed, has a peak of 15 at 4.2 eV.", "Light of 589 nm lies above the direct gap, so the index there is the real part of a complex one, which we haven't tested and which can change fast with the wavelength. The mean index rises by 0.3385 from 656 to 486 nm, for an Abbe number of 7.4, which doesn't count, since the crystal absorbs at or near those wavelengths.", "Sunlight (AM1.5G) offers 66.8 mA/cm² above the band gap of 0.46 eV, of which a film 500 nm thick on a mirror, with no reflection at its front, absorbs 55.9. With only the radiative loss of a perfect absorber with that gap, a film's efficiency would be 10.5%. That is as uncertain as the absorption near the edge.", "The shift exceeds the gap that it corrects, so the strength of the absorption near the edge is uncertain.", "The onsets share the error of HSE06's gap. In our tests on 27 semiconductors to which it gave under 1 eV, HSE06 missed the measured gap by 0.2 eV on average.", "The remaining notes are on the crystal's structure and ground state.", "In r²SCAN, a gap as narrow as this crystal's is often half the real one, or less."]}, "run_times": {"this_property": ["HSE06 single point with band energies, 3 runs (26 atoms, 32 k-points): from 3.6 min (bands at 8 k-points) to 4.0 min (bands at 7 k-points) on 32 vCPUs (AMD EPYC), summing to 11 min.", "r²SCAN single point with independent-particle optics (26 atoms, 56 k-points, 159 empty bands): 21 min on 4 vCPUs (AMD EPYC).", "r²SCAN single point with independent-particle optics (26 atoms, 56 k-points, 1 k-point for the optics, 82 empty bands): 19 s on 16 vCPUs (AMD EPYC).", "Together these used 7.5 vCPU-hours."]}}